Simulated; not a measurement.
{"formula": "LaAg2In", "space_group": "P6_3/mmc", "property": "optical response and colour of a metal", "method": {"name": "r²SCAN", "program": "dft", "known_error": "In our tests on 21 metals, its reflectance near 633 nm missed the measured one by 4 percentage points in the median, but by 19 to 28 in copper, TiN and AuAl₂, and in an earlier test by 38 in VN."}, "notes": ["The spectrum is that of independent particles, without local fields or spin–orbit coupling. The free electrons' damping isn't calculated, but taken as 0.1 eV. The transitions between bands are smeared by 0.1 eV, and their lifetimes, which would smooth peaks and dips, are left out.", "A reflectance is a flat surface's at normal incidence, and the colour is that of its mirror reflection in daylight. They and ε are means over polarisations. The film is free-standing and has that mean ε, and the sunlight is AM1.5G. The sphere is far smaller than the wavelength, and a value for a range is a mean over photon energy.", "r²SCAN puts the filled d bands of Ag too high, so any transitions from them begin too low, in a true metal by some tenths of an eV. r²SCAN misplaces the f levels of La, so the transitions from or to them are unreliable.", "The lowest plasmon is taken as the first energy at which ε₁ rises through zero with an ε₂ under 2, or under 5 if that zero is sharp. The strongest peak of energy loss can lie far higher. Over 8 eV ε₁ often grazes zero, so the plasmon can be many eV wide, and another zero could have counted. Its energy hasn't been tested against measurement."], "caution": "The crystal's structure or ground state is in some doubt; see the notes after the results.", "structure": {"cell": {"a": 4.912, "c": 9.219}, "sites": [["La", "2c", "1/3", "2/3", 0.25], ["Ag", "4f", "1/3", "2/3", 0.5896], ["In", "2a", 0, 0, 0]], "relaxed_in": "r²SCAN", "starting_structure": "a calculated one from the Open Quantum Materials Database"}, "values": {"unscreened_plasma_energy_of_free_electrons_eV": 4.03, "least_unscreened_plasma_energy_over_polarisations_eV": 3.36, "polarisation_of_plasmon_and_onset": "across c", "lowest_plasmon_eV": 11.0, "interband_onset_eV": null, "reflectance_percent": {"450 nm": 44, "550 nm": 51, "633 nm": 54, "650 nm": 55}, "permittivity_at_633_nm": {"ε1": -3.9, "ε2": 14}, "interband_ε2": {"0.5 eV": 73, "0.75 eV": 43, "1 eV": 30, "1.25 eV": 17, "1.5 eV": 15, "2 eV": 14, "3 eV": 10, "5 eV": 7.6}, "plasmonic_quality_−ε1/ε2_at_633_nm": 0.27, "colour_CIELAB": {"L*": 76, "a*": 2, "b*": 7, "C*": 8}, "sunlight_absorbed_by_an_opaque_piece_percent": 41, "daylight_through_a_10_nm_film_percent": 36, "width_of_hyperbolic_range_eV": 0.0, "absorption_of_a_small_sphere_in_water_um2_per_um3": {"400 to 700 nm": 23, "700 to 1350 nm": 7.4}, "mean_interband_ε2_from_800_to_2500_nm": 32}, "ground_state": {"method": "r²SCAN", "program": "dft", "energy_above_hull_meV_per_atom": 35, "magnetic_order": "none"}, "notes_on_the_results": {"notes": ["The free electrons' plasma energy is 4.03 eV (4.3 across c and 3.4 along c). The plasmon is given for light polarised across c, where the crystal conducts best. That polarisation's ε₁ first rises through zero at 3.05 eV, but with an ε₂ of 8.7 that is too damped to count as a plasmon. The lowest zero that is sharp, or has little loss, is the plasmon at 11.00 eV.", "For light polarised across c, the ε₂ of the transitions between bands is already over 1 at 0.3 eV, the lowest energy that is looked at, so no onset is given. A clear window, in which it stays under 1 just above the plasmon, is looked for only where the plasmon lies under 5 eV.", "At 633 nm, depending on the polarisation, it reflects 56% across c and 52% along c, a contrast of 4 points.", "The absorption of a small sphere of it in water has no strong, clear peak between 0.5 and 5 eV, but rises to 61 μm² per μm³ by 5 eV. The sphere's plasmon needs ε₁ near −3.5 and a small ε₂.", "From 5.83 eV to 6.80 eV, ε₁ is negative for one polarisation and positive for another, and that is the widest of several such stretches. But to count as hyperbolic it has to be larger in size than ε₂ in both, and no such range is 0.05 eV wide. Within that stretch it comes nearest at 6.32 eV, where ε is −2.3 + 3.3i across c and 0.83 + 4.1i along c.", "The remaining notes are on the crystal's structure and ground state.", "Another structure of this formula, a measured one (COD 1509645) in space group Fm-3m, lies 20 meV per atom below the crystal."]}, "run_times": {"this_property": ["r²SCAN single point with independent-particle optics (8 atoms, 405 k-points, 141 bands, k·p interpolation between the k-points): 50 s on 4 vCPUs (AMD EPYC)."]}}